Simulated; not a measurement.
{"property": "formation energy and charge levels of a defect in a 2D semiconductor or insulator", "host": "monolayer h-BN (honeycomb)", "formula": "BN", "defect": "Ga on a site of B", "symbol": "Ga_B", "series": ["Atoms on a site of B, in monolayer h-BN, with what is put in changing", "Monolayers with Ga on the site of a cation, with the host changing"], "method": "Plane-wave PAW DFT in our DFT code, on a free-standing monolayer that repeats only in its plane, with no symmetry and no vibrations. r²SCAN+rVV10 made 61 rough relaxations in a cell of 50 sites at one k-point, from different sites, remade bonds, random moves and net spins, and from the lowest neutral shapes among 120 relaxations in the learned potential PET-MAD and in another. r²SCAN+rVV10 relaxed the lowest few at each charge in the main cell of 162 sites at Γ, and HSE06, which has no dispersion here, relaxed the lowest few of those, and each charge's shape at the next. r²SCAN+rVV10 also tried HSE06's lowest. rev-vdW-DF2 relaxed only r²SCAN+rVV10's lowest, or failing that HSE06's. Each of these three functionals has its own lattice, which is held. Forces were brought under 0.025 eV/Å. The charges from −2 to +2 were tried. The screened hybrid is a single point on HSE06's structure. It is r²SCAN with a share of exact exchange that follows the sheet's calculated screening, from 18% at short range to 100% at long range. Spin–orbit coupling is only in the values that name it, which are single points with any moment along the normal. Each listed charge's lowest state in the main cell was tested by our DFT code's search for lower electronic states. A charged cell is corrected to a lone defect by our own form of the dielectric-slab correction (after Komsa and others, Phys. Rev. X 4, 031044), with r²SCAN+rVV10's static polarisabilities and the far atoms' potentials.", "lab_check_and_known_error": "This kind missed its lab check for levels, sites and ionisation energies, and passed it for the type of doping. The levels were measured by tunnelling in Mo and W dichalcogenides on substrates, while these sheets are free, and are themselves uncertain by 0.1 to 0.35 eV. With spin–orbit shifts added, HSE06's one-electron levels missed 21 measured depths by 0.30 eV on average (14% of the gap, against a mark of 10%), mostly by being shallower, and ordered 87% of clearly different pairs rightly. Its charge transition levels missed 12 by 0.29 eV (15%), the screened hybrid's by 0.27 (14%), and both ordered only 55% rightly. HSE06 had the measured type of doping in 24 of 26 cases, and the site, shape or spin in 10 of 14, some of them measured on thicker crystals, and two hosts' ionisation energies missed by 3% on average. Before doubtful measurements were set aside those were 25 of 29, 10 of 15 and, for three hosts, 6%. No formation energy was checked against a measurement. In r²SCAN+rVV10, and mostly in Mo and W dichalcogenides, a cell about twice as large moved formation energies and levels by 0.02 eV on average (under 1% of the mean energy or gap), though a shallow carrier's can move by 0.2. In that functional VASP repeated 49 formation energies to 0.02 eV on average (0.7% of their mean size), and 99 levels to under 0.01 eV (0.3% of the gap). In 59 cases from across this kind, a search with three times the starts found an HSE06 state that was over 0.1 eV lower (4% of a typical gap) at 10 of 195 charges, by up to 0.85 eV, though at none in a Mo or W dichalcogenide.", "definitions": "A defect counts as named while its guests stay near their sites and no other atom leaves its own by most of a bond. Other defects of the same atoms, such as swaps, weren't searched in full. Charge transition levels are thermodynamic, between the lowest shapes and spins found at each charge, and include the weakly screened energy of charging a sheet in vacuum. Of the band gaps, only the screened hybrid's and G₀W₀'s have that energy too, so a level just beyond another method's edge (a negative depth) can be inside a free sheet's gap. The screened hybrid's depths can be a few tenths of an eV too large, as its gap is mostly wider than G₀W₀'s and lacks spin–orbit coupling. A substrate or a dielectric would narrow the gap, and make donors and acceptors shallower. A carrier spreads over the cell if its mean weight on the outer half of the atoms is over 60% of that on all. A charge that is only such a carrier isn't counted, and a method that doesn't hold a charge has no value for its levels. A defect that is positive at mid-gap acts as a donor, and one that is negative as an acceptor, while a neutral one may still be a deep trap. There two charges are given where a level lies within 0.1 eV, and a neutral defect's spread carrier counts as given up. The screening length is 2π times the in-plane polarisability. One-electron levels are Kohn–Sham eigenvalues above that method's valence band, aligned by the far atoms with no charge correction. They're among the ten bands on either side of the last filled one, less those that spread over the cell. Without spin or spin–orbit coupling each holds two electrons. HSE06's solid reservoirs have r²SCAN+rVV10's cells, which are scaled to its own minimum unless they hold layers, chains or molecules. In a limit that is rich in one of the host's elements, the monolayer sets the other's, and no further compound is considered. A method in which the monolayer is unstable against its elements has no such limits. Heights count from the bent sheet, and nearest atoms are in Å from the defect's middle, with z along the normal. Moments are Hirshfeld's. A small v is a vacancy.", "notes": ["The bottom of this sheet's conduction band is a weakly bound state near the vacuum level, so depths from it are less sure.", "Ga_B(-1) bends or strains the whole cell, so its energy depends on the cell's size.", "At the charge +2, r²SCAN+rVV10 didn't hold a further hole at the defect.", "At the charge +1, r²SCAN+rVV10 didn't hold a further hole at the defect.", "In HSE06 the level to the charge -2 lies well inside the conduction band, and isn't listed."], "host_values": {"lattice_constants_Å": {"HSE06": [2.495], "r²SCAN+rVV10": [2.499], "rev-vdW-DF2": [2.509]}, "bonds_in_HSE06_Å": {"B–N": [1.44]}, "band_gap_eV": {"HSE06": 5.67, "screened hybrid": 7.72, "r²SCAN+rVV10": 5.21, "rev-vdW-DF2": 4.36, "r²SCAN+rVV10 with spin–orbit coupling": 5.21, "G₀W₀ from r²SCAN, on HSE06's structure": 7.34}, "valence_band_from_the_vacuum_eV": {"HSE06": -6.57, "screened hybrid": -7.85, "r²SCAN+rVV10": -6.04, "rev-vdW-DF2": -5.97, "r²SCAN+rVV10 with spin–orbit coupling": -6.04}, "static_screening_length_in_r²SCAN+rVV10_Å": 8.6, "formation_energy_eV_per_formula_unit": {"HSE06": -2.67, "r²SCAN+rVV10": -2.69, "rev-vdW-DF2": -2.55}}, "formation_energy_when_neutral_eV": {"caution": "Some of these results are doubtful; see the notes after them.", "from solid Ga (Cmce) and α-B": {"HSE06": 4.32, "r²SCAN+rVV10": 4.28, "rev-vdW-DF2": 4.25}, "on the two limits": "They are lower bounds, since a guest's own compounds with the host's elements may form first, which can raise them by several eV.", "B-rich, with Ga from solid Ga (Cmce)": {"HSE06": 4.32, "r²SCAN+rVV10": 4.28, "rev-vdW-DF2": 4.25}, "N-rich, with Ga from solid Ga (Cmce)": {"HSE06": 1.65, "r²SCAN+rVV10": 1.59, "rev-vdW-DF2": 1.7}, "notes_on_the_results": {"caution": ["The defect bends or strains the whole cell, so its energies depend on the cell's size, and a substrate would change them."]}}, "charge_with_the_Fermi_level_at_mid_gap": {"HSE06": "0", "screened hybrid": "0", "r²SCAN+rVV10": "0", "rev-vdW-DF2": "0"}, "charges_stable_within_the_gap": {"HSE06": [0, -1], "screened hybrid": [0, -1]}, "charge_transition_levels": [{"transition": "(0/-1)", "from_the_vacuum_eV": {"HSE06": -2.15, "screened hybrid": -2.24, "r²SCAN+rVV10": -2.27, "rev-vdW-DF2": -2.45, "r²SCAN+rVV10 with spin–orbit coupling": -2.27}, "above_the_valence_band_eV": {"HSE06": 4.42, "screened hybrid": 5.6, "r²SCAN+rVV10": 3.77, "rev-vdW-DF2": 3.52, "r²SCAN+rVV10 with spin–orbit coupling": 3.77}, "below_the_conduction_band_eV": {"HSE06": 1.25, "screened hybrid": 2.12, "r²SCAN+rVV10": 1.44, "rev-vdW-DF2": 0.84, "r²SCAN+rVV10 with spin–orbit coupling": 1.44}}], "agreement_of_the_methods": "HSE06, r²SCAN+rVV10 and rev-vdW-DF2 agree on the sign of the formation energy from the elements, and span 0.07 eV, or 2% of the largest. HSE06, screened hybrid, r²SCAN+rVV10 and rev-vdW-DF2 agree on its charge at mid-gap. From the vacuum, the 4 functionals' (0/-1) levels span 0.30 eV, or 5% of HSE06's gap.", "states": [{"charge": 0, "method": "HSE06", "net_spin_μB": 0, "structure": "One Ga lies 0.61 Å along the normal from a site of B, with 3 N at 1.77 Å. The sheet bends by 1.1 Å across the cell.", "Bader_charges_e": ["Ga +1.69"], "one_electron_levels_in_the_gap_eV": {"HSE06": ["5.05: empty, 53% on Ga, 33% on N, 14% on B"], "r²SCAN+rVV10 with spin–orbit coupling": ["4.34 (×2): empty"]}, "nearest_atoms": ["Ga 0.00 0.00 1.60", "N 0.00 1.74 1.27", "N 1.50 -0.87 1.27", "N -1.50 -0.87 1.27", "B -1.27 2.26 0.88", "B 1.32 -2.23 0.88", "B 2.59 -0.03 0.88", "B 1.27 2.26 0.88", "B -2.59 -0.03 0.88", "B -1.32 -2.23 0.88", "N 2.51 1.45 0.82", "N -2.51 1.45 0.82", "N 0.00 -2.90 0.82"]}, {"charge": -1, "method": "HSE06", "net_spin_μB": 1, "structure": "One Ga lies 1.17 Å along the normal from a site of B, with 3 N at 1.88 Å. The sheet bends by 1.0 Å across the cell.", "largest_moments_μB": ["Ga 0.73", "N 0.06", "N 0.06", "N 0.06"], "Bader_charges_e": ["Ga +1.13"], "one_electron_levels_in_the_gap_eV": {"HSE06": ["0.09 (×2): up, filled, 85% on N, 13% on B", "0.31: up, filled, 82% on N, 11% on B, 7% on Ga", "0.80 (×2): up, filled, 81% on N, 16% on B", "3.11: up, filled, 66% on Ga, 26% on N, 8% on B", "0.11 (×2): down, filled, 85% on N, 13% on B", "0.44: down, filled, 85% on N, 11% on B", "0.84 (×2): down, filled, 81% on N, 17% on B", "5.34: down, empty, 55% on Ga, 27% on N, 18% on B"], "r²SCAN+rVV10 with spin–orbit coupling": ["0.13 (×4): filled", "0.33: filled", "0.46: filled", "0.87 (×2): filled", "0.91 (×2): filled", "2.82: filled", "4.58: empty"]}, "charge_correction_eV": 0.94, "nearest_atoms": ["Ga 0.00 0.00 2.05", "N 0.00 1.65 1.14", "N 1.43 -0.83 1.15", "N -1.43 -0.83 1.15", "B -1.24 2.21 0.78", "B 1.29 -2.18 0.78", "B 1.24 2.21 0.78", "B 2.54 -0.03 0.78", "B -2.54 -0.03 0.79", "B -1.30 -2.18 0.79", "N 0.00 -2.89 0.74", "N 2.50 1.45 0.74", "N -2.50 1.45 0.74"]}], "run_times": ["r²SCAN+rVV10 single point in our DFT code (50 atoms): 9 s on 4 vCPUs (AMD EPYC).", "r²SCAN+rVV10 rough relaxations of the search, up to eight in turn, in our DFT code, 13 runs (50 atoms): 24 to 933 s each on 4 vCPUs (AMD EPYC, Intel Xeon).", "relaxations with a learned potential, and not DFT (50 atoms): 9 s on one shared H100.", "relaxations with the learned potential PET-MAD, and not DFT (50 atoms): 113 s on 16 vCPUs (Intel Xeon).", "r²SCAN+rVV10 single point in our DFT code, 5 runs (162 atoms): 28 to 429 s each on 16 vCPUs (AMD EPYC).", "r²SCAN+rVV10 relaxation in our DFT code, 6 runs (162 atoms): 62 to 540 s each on 16 vCPUs (AMD EPYC, Intel Xeon).", "HSE06 single point in our DFT code (162 atoms): 16 s on one H200.", "HSE06 relaxation in our DFT code, 3 runs (162 atoms): 13 to 31 s each on one H200.", "HSE06 relaxation in our DFT code, 2 runs (162 atoms): 16 to 19 s each on one H100.", "HSE06 search for a lower electronic state in our DFT code, 2 runs (162 atoms): 29 to 31 s each on one H200.", "r²SCAN+rVV10 search for a lower electronic state in our DFT code, 4 runs (162 atoms): 110 to 7,917 s each on 16 vCPUs (AMD EPYC, Intel Xeon).", "screened hybrid single point in our DFT code (162 atoms): 33 s on one H200.", "screened hybrid single point with a search for a lower electronic state in our DFT code, 3 runs (162 atoms): 37 to 81 s each on one H200.", "rev-vdW-DF2 single point in our DFT code (162 atoms): 27 s on 16 vCPUs (AMD EPYC).", "rev-vdW-DF2 relaxation with a search for a lower electronic state in our DFT code, 3 runs (162 atoms): 128 to 652 s each on 16 vCPUs (AMD EPYC).", "r²SCAN+rVV10 spin–orbit single point in our DFT code (162 atoms): 14 s on one H200.", "r²SCAN+rVV10 spin–orbit single point with a search for a lower electronic state in our DFT code, 3 runs (162 atoms): 10 to 80 s each on one H200.", "HSE06 search for a lower electronic state in our DFT code (162 atoms): 138 s on one H100."]}